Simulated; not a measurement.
{"formula": "Ag6NiCl12", "space_group": "R-3", "property": "plasma frequency and Fermi velocity", "method": {"name": "r²SCAN+U+rVV10 (U = 2.4 eV on Ni)", "program": "The DFT code and BoltzTraP2 26.3.1", "known_error": "In our tests on 28 metals, its plasma frequencies missed the measured ones by 13% in the median and were mostly too high, most of all in the magnets Fe and FeSn, at 1.7 and 2.6 times the measured."}, "notes": ["BoltzTraP2 interpolated the bands from 250 irreducible k-points. The sums over the Fermi surface are at 300 K, without spin–orbit coupling. The plasma frequency is Drude's, unscreened. All electrons are taken to have one mean free path λ, which isn't calculated. Correlations that make electrons heavier are left out.", "These figures depend on the U, and this method can leave a real Mott insulator metallic.", "These are the figures of the magnetic order that is given, and can change much with that order.", "The remaining notes are on the crystal's structure and ground state.", "r²SCAN+U+rVV10 can choose the wrong magnetic order, or give one to a crystal that really has none."], "caution": "The crystal's structure or ground state is in some doubt; see the notes after the results.", "values": {"plasma_frequency_eV": 0.92, "rms_fermi_velocity_1e5_m_per_s": 1.27, "resistivity_times_mean_free_path_1e-16_ohm_m2": 82.4, "lowest_plasma_frequency_eV": 0.51, "highest_plasma_frequency_eV": 1.06, "resistivity_times_mean_free_path_along_best_axis_1e-16_ohm_m2": 64.7, "resistivity_times_mean_free_path_along_worst_axis_1e-16_ohm_m2": 183, "spin_polarisation_of_current_percent": 7}, "structure": {"cell": {"a": 11.068, "c": 11.949}, "sites": [["Ag", "18f", 0.0325, 0.2683, 0.664], ["Ni", "3a", 0, 0, 0], ["Cl", "18f", 0.0126, 0.1903, 0.3731], ["Cl", "18f", 0.0011, 0.1781, 0.8849]], "relaxed_in": "r²SCAN+U+rVV10 (U = 2.4 eV on Ni)", "starting_structure": "a calculated one from the Alexandria database"}, "ground_state": {"method": "r²SCAN+U+rVV10", "program": "dft", "energy_above_hull_meV_per_atom": 44, "magnetic_order": "ferromagnetic", "kind_of_order_is_decided_in_this_method": false}, "notes_on_the_results": {"notes": ["The plasma frequency is 1.06 eV in the ab plane and 0.51 along c, with a root mean square of 0.92.", "The resistivity times λ is 64.7 × 10⁻¹⁶ Ω m² in the ab plane and 183 along c, with a harmonic mean of 82.4.", "The mean plasma frequency is 0.67 eV for the majority spin and 0.62 eV for the minority spin, which add in squares. In these sums the two spins have 0.31 and 0.13 states per eV and atom, with root-mean-square velocities of 1.11 and 1.60 × 10⁵ m/s. With one relaxation time, the current's spin polarisation is 7%, in favour of the majority spin.", "The remaining notes are on the crystal's structure and ground state.", "The crystal's relaxation moved far from the starting structure.", "The crystal's strongest bonds, judged by their lengths, formed layers before its relaxation, and now form a three-dimensional network.", "The magnetic order is undecided, since the lowest states are too close to rank with confidence.", "The crystal comes out as a metal with its U, which suits insulators: a U favours moments, and an order of charges or orbitals that would open a gap can be missed."]}, "run_times": {"this_property": ["r²SCAN+U+rVV10 single point with band energies, 5 runs (19 atoms, 250 k-points, spin-polarised): from 21 s (bands at 35 k-points) to 2.3 min (bands at 320 k-points) on 16 vCPUs, summing to 5.6 min.", "BoltzTraP2, band interpolation and Boltzmann transport, 3 runs (19 atoms, 12 bands): from 3 s (96 irreducible k-points) to 4 s (35 irreducible k-points) on 4 vCPUs (AMD EPYC), summing to 10 s.", "Together these used 91 vCPU-minutes."]}}